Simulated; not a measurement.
{"series": "elimination from an adsorbed fragment, as the site's atoms change (reaction: GeH₃* + H* → GeH₂* + H₂(g); crystal: Si; face: (001)-2×1; cover of the other sites: H; site: neighbouring atoms of two dimers in one row)", "what_changes": "the site's atoms", "about": "These values are gathered from the members' own records, and the series may have further members that aren't given here. A pair of members is compared in the methods that have both. The methods disagree on it if two put it in opposite orders, each by more than any stated margin, and it's otherwise too close to tell if one is within that margin. Signs are counted likewise. A percentage is null where the mean size is within the margin. Agreement between methods doesn't show that they're right.", "quantities": [{"quantity": "the barrier from the lowest earlier minimum on the surface to the saddle, in eV", "methods_and_checks": ["Plane-wave PAW DFT on slabs in the DFT code, with no zero-point terms. A learned potential proposed the structures, r²SCAN+rVV10 converged them, and any other method is a single point on those. This sort of step hasn't been checked against measurements. Where 17 of our saddles' energies from the gas were set against experiments, mostly for small molecules on silicon and metals, r²SCAN+rVV10 was off by 0.38 eV on average (70% of their mean size), and too low in 16. On the same structures the error was 0.30 eV (55%) in rev-vdW-DF2, 0.28 eV (51%) in RPBE. RPBE has no dispersion term, so can put a state that dispersion binds, as it does a large adsorbed molecule, far too high. The methods' agreement is therefore also counted without it. A value “on a cluster” is a hybrid's on the slab, corrected to the named method on a cluster that is cut from it, and so isn't independent of that hybrid's."], "members": [{"member": "at neighbouring atoms of two dimers in one row (Ge–GeH₃ and Ge–H)", "r²SCAN+rVV10": 2.17, "HSE06-D3(BJ)": 2.21, "rev-vdW-DF2": 2.02, "RPBE": 2.01}, {"member": "at neighbouring atoms of two dimers in one row (Si–GeH₃ and Si–H)", "r²SCAN+rVV10": 2.83, "CCSD(T) on a cluster": 3.18, "HSE06-D3(BJ)": 2.84, "rev-vdW-DF2": 2.61, "RPBE": 2.71, "ωB97M-V": 3.11}], "agreement": {"margin": 0.03, "all methods but RPBE and CCSD(T) on a cluster": {"on_each_member's_sign": {"agree": 2, "disagree": 0}, "on_each_pair's_order": {"agree": 1, "disagree": 0}}, "all methods": {"on_each_member's_sign": {"agree": 2, "disagree": 0}, "on_each_pair's_order": {"agree": 1, "disagree": 0}}, "HSE06-D3(BJ) against r²SCAN+rVV10": {"on_each_member's_sign": {"agree": 2, "disagree": 0}, "on_each_pair's_order": {"agree": 1, "disagree": 0}, "mean_difference": 0.025, "mean_absolute_difference_as_percent_of_the_mean_size": 1.0, "mean_absolute_difference_in_changes_between_members_as_percent_of_their_mean_size": 4.5}, "rev-vdW-DF2 against r²SCAN+rVV10": {"on_each_member's_sign": {"agree": 2, "disagree": 0}, "on_each_pair's_order": {"agree": 1, "disagree": 0}, "mean_difference": -0.185, "mean_absolute_difference_as_percent_of_the_mean_size": 7.4, "mean_absolute_difference_in_changes_between_members_as_percent_of_their_mean_size": 10.6}, "RPBE against r²SCAN+rVV10": {"on_each_member's_sign": {"agree": 2, "disagree": 0}, "on_each_pair's_order": {"agree": 1, "disagree": 0}, "mean_difference": -0.14, "mean_absolute_difference_as_percent_of_the_mean_size": 5.6, "mean_absolute_difference_in_changes_between_members_as_percent_of_their_mean_size": 6.1}}}, {"quantity": "the largest rise on the whole way from the reactants to the products, any desorption included, in eV", "methods_and_checks": ["Plane-wave PAW DFT on slabs in the DFT code, with no zero-point terms. A learned potential proposed the structures, r²SCAN+rVV10 converged them, and any other method is a single point on those. This sort of step hasn't been checked against measurements. Where 17 of our saddles' energies from the gas were set against experiments, mostly for small molecules on silicon and metals, r²SCAN+rVV10 was off by 0.38 eV on average (70% of their mean size), and too low in 16. On the same structures the error was 0.30 eV (55%) in rev-vdW-DF2, 0.28 eV (51%) in RPBE. RPBE has no dispersion term, so can put a state that dispersion binds, as it does a large adsorbed molecule, far too high. The methods' agreement is therefore also counted without it. A value “on a cluster” is a hybrid's on the slab, corrected to the named method on a cluster that is cut from it, and so isn't independent of that hybrid's."], "members": [{"member": "at neighbouring atoms of two dimers in one row (Ge–GeH₃ and Ge–H)", "r²SCAN+rVV10": 2.17, "HSE06-D3(BJ)": 2.21, "rev-vdW-DF2": 2.02, "RPBE": 2.01}, {"member": "at neighbouring atoms of two dimers in one row (Si–GeH₃ and Si–H)", "r²SCAN+rVV10": 2.83, "CCSD(T) on a cluster": 3.18, "HSE06-D3(BJ)": 2.84, "rev-vdW-DF2": 2.61, "RPBE": 2.71, "ωB97M-V": 3.11}], "agreement": {"margin": 0.03, "all methods but RPBE and CCSD(T) on a cluster": {"on_each_member's_sign": {"agree": 2, "disagree": 0}, "on_each_pair's_order": {"agree": 1, "disagree": 0}}, "all methods": {"on_each_member's_sign": {"agree": 2, "disagree": 0}, "on_each_pair's_order": {"agree": 1, "disagree": 0}}, "HSE06-D3(BJ) against r²SCAN+rVV10": {"on_each_member's_sign": {"agree": 2, "disagree": 0}, "on_each_pair's_order": {"agree": 1, "disagree": 0}, "mean_difference": 0.025, "mean_absolute_difference_as_percent_of_the_mean_size": 1.0, "mean_absolute_difference_in_changes_between_members_as_percent_of_their_mean_size": 4.5}, "rev-vdW-DF2 against r²SCAN+rVV10": {"on_each_member's_sign": {"agree": 2, "disagree": 0}, "on_each_pair's_order": {"agree": 1, "disagree": 0}, "mean_difference": -0.185, "mean_absolute_difference_as_percent_of_the_mean_size": 7.4, "mean_absolute_difference_in_changes_between_members_as_percent_of_their_mean_size": 10.6}, "RPBE against r²SCAN+rVV10": {"on_each_member's_sign": {"agree": 2, "disagree": 0}, "on_each_pair's_order": {"agree": 1, "disagree": 0}, "mean_difference": -0.14, "mean_absolute_difference_as_percent_of_the_mean_size": 5.6, "mean_absolute_difference_in_changes_between_members_as_percent_of_their_mean_size": 6.1}}}, {"quantity": "the reaction energy, in eV", "methods_and_checks": ["Plane-wave PAW DFT on slabs in the DFT code, with no zero-point terms. A learned potential proposed the structures, r²SCAN+rVV10 converged them, and any other method is a single point on those. This sort of step hasn't been checked against measurements. Where 17 of our saddles' energies from the gas were set against experiments, mostly for small molecules on silicon and metals, r²SCAN+rVV10 was off by 0.38 eV on average (70% of their mean size), and too low in 16. On the same structures the error was 0.30 eV (55%) in rev-vdW-DF2, 0.28 eV (51%) in RPBE. RPBE has no dispersion term, so can put a state that dispersion binds, as it does a large adsorbed molecule, far too high. The methods' agreement is therefore also counted without it. A value “on a cluster” is a hybrid's on the slab, corrected to the named method on a cluster that is cut from it, and so isn't independent of that hybrid's."], "members": [{"member": "at neighbouring atoms of two dimers in one row (Ge–GeH₃ and Ge–H)", "r²SCAN+rVV10": 0.9, "CCSD(T) on a cluster": 0.98, "HSE06-D3(BJ)": 0.94, "rev-vdW-DF2": 0.71, "RPBE": 0.65, "ωB97M-V on a cluster": 1.03}, {"member": "at neighbouring atoms of two dimers in one row (Si–GeH₃ and Si–H)", "r²SCAN+rVV10": 1.12, "CCSD(T) on a cluster": 1.24, "HSE06-D3(BJ)": 1.16, "rev-vdW-DF2": 0.97, "RPBE": 0.9, "ωB97M-V": 1.28}], "agreement": {"margin": 0.03, "all methods but CCSD(T) on a cluster and RPBE and ωB97M-V on a cluster": {"on_each_member's_sign": {"agree": 2, "disagree": 0}, "on_each_pair's_order": {"agree": 1, "disagree": 0}}, "all methods": {"on_each_member's_sign": {"agree": 2, "disagree": 0}, "on_each_pair's_order": {"agree": 1, "disagree": 0}}, "HSE06-D3(BJ) against r²SCAN+rVV10": {"on_each_member's_sign": {"agree": 2, "disagree": 0}, "on_each_pair's_order": {"agree": 1, "disagree": 0}, "mean_difference": 0.04, "mean_absolute_difference_as_percent_of_the_mean_size": 4.0, "mean_absolute_difference_in_changes_between_members_as_percent_of_their_mean_size": 0.0}, "rev-vdW-DF2 against r²SCAN+rVV10": {"on_each_member's_sign": {"agree": 2, "disagree": 0}, "on_each_pair's_order": {"agree": 1, "disagree": 0}, "mean_difference": -0.17, "mean_absolute_difference_as_percent_of_the_mean_size": 16.8, "mean_absolute_difference_in_changes_between_members_as_percent_of_their_mean_size": 18.2}, "CCSD(T) on a cluster against r²SCAN+rVV10": {"on_each_member's_sign": {"agree": 2, "disagree": 0}, "on_each_pair's_order": {"agree": 1, "disagree": 0}, "mean_difference": 0.1, "mean_absolute_difference_as_percent_of_the_mean_size": 9.9, "mean_absolute_difference_in_changes_between_members_as_percent_of_their_mean_size": 18.2}, "RPBE against r²SCAN+rVV10": {"on_each_member's_sign": {"agree": 2, "disagree": 0}, "on_each_pair's_order": {"agree": 1, "disagree": 0}, "mean_difference": -0.235, "mean_absolute_difference_as_percent_of_the_mean_size": 23.3, "mean_absolute_difference_in_changes_between_members_as_percent_of_their_mean_size": 13.6}}}]}